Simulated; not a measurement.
{"property": "capture of carriers at a defect's level", "host": "rutile TiO₂", "formula": "TiO2", "space_group": "P4_2/mnm", "defect": "a vacancy of Ti", "symbol": "v_Ti", "level": "(-2/-3)", "method": "Every value is calculated by DFT, and not measured, in our plane-wave PAW DFT code. Each is under its method's name: the screened hybrid HSE06; DD-r²SCAN, which is r²SCAN with a share of 1/ε∞ = 0.143 of unscreened exact exchange; the middle-range hybrid HISS; or plain r²SCAN, whose gap is too narrow. The cell has 144 sites, on r²SCAN's lattice, with one mean-value k-point and smooth cutoffs centred on 510 eV (HSE06 and HISS) and 540 eV (DD-r²SCAN and r²SCAN). Each charge's start came from a search of many sites, shapes and spins in r²SCAN and HSE06, on an earlier build. HSE06 relaxed those starts. To find two states that a downhill path joins, one charge's structure is then given the other charge and relaxed. Each method relaxed both states at those spins, and followed each along the line through the minima, with closed shells kept unpolarised. Lower electronic states were searched for at both minima's structures, and not at the other points. The points take a looser SCF tolerance than the default, which moved a test's energy by under 0.2 meV. Where the carrier leaves its orbital on the defect, the difference of the two curves is extended as a straight line. Levels have Kumagai and Oba's correction (Phys. Rev. B 89, 195205), and count from that method's own band edges. The ions beyond the cell are added, as a second vibration that a point charge displaces, to the relaxation energies, Huang–Rhys factors, light, barriers and cross-sections. Cross-sections follow Alkauskas, Yan and Van de Walle (Phys. Rev. B 90, 075202), on each method's anharmonic curves. All take HSE06's electron–phonon coupling with the bands within 26 meV of the edge, uncorrected for the cell's charge, and a point charge's Sommerfeld factor at HSE06's harmonic mean mass. That analysis is by our own code. There is no spin–orbit coupling, dispersion term, vibrational entropy or narrowing of the gap by vibrations.", "lab_check": {"result": "This kind missed most of the marks that were set before it was compared with measurements. Only its levels passed. The figures are HSE06's, mostly for Si, Ge and GaN, and no gate oxide or silicon nitride was checked.", "levels": "Passed in HSE06 and DD-r²SCAN, and missed in the other two. 55 of 57 were found, and missed by 0.13 eV on average (10% of the gap), and by up to 0.67. DD-r²SCAN's missed by 0.13, HISS's by 0.18 and r²SCAN's by 0.28. Differences within a host missed by 0.14 eV, which is 90% of their mean size, though those over 0.2 eV had the right sign in 93% of pairs. The only three in oxides (Ga₂O₃ and ZnO) were all about 0.4 eV too shallow (34 to 71% of their depth). HSE06's gaps of GaN and AlN are 8% too narrow, and the other hybrids' 5 to 16% too wide. Oxides' gaps may be further off.", "relaxation_energies": "Missed. 20 were too large by 0.17 eV on average (53% of the measured mean), as an offset and not a factor, and the other hybrids' were larger still. In GaN about 0.07 eV of that comes from how the measured ones are defined. Changes within a host were good to 28%, and those over 0.1 eV had the right sign in 96% of pairs. Ten phonon energies were 37% too low, largely as they leave out the ions beyond the cell.", "light": "Missed. All 16 energies were too low, by 0.45 eV on average (17%; DD-r²SCAN's missed by 12% and HISS's by 11%) and by up to 1.3 in ZnO, though changes over 0.2 eV within a host all had the right sign. Ten widths in GaN were within 11% on average, but their order was unreliable.", "cross_sections": "Missed badly. 30 of 44 got a value. The 16 that release under three times their relaxation energy were off by a median factor of 10, and by up to 10⁵. The other 14 were off by a median factor of about 6,000, and by up to 10¹⁰ or more, nearly all too low, as were all 7 at attractive centres.", "barriers": "Missed. The cross-sections' own had a value for only 11, which missed by 0.02 eV on average, or as much as their size. Of the 16 classical barriers on the curves, 8 were under 0.1 eV, and the rest were 0.12 to 2.3 eV. So a high barrier or a small cross-section here doesn't show that the real capture is slow."}, "known_error": "A random sample, of 69 levels of 25 defects, was repeated in HSE06 in a cell about twice as large, at one k-point. In gaps over 2 eV the levels moved by 0.3% of the gap on average, the relaxation energies by 1.5% of their mean and the barriers by 5% of theirs. In narrower gaps those were 1.3%, 7% and 27%, the last mostly in a few cases. Cross-sections typically moved under twofold, but at worst by over 10⁵ (in Ge). By the later, fuller set of those repeats, about one in nine distances between the minima, and one in seven Huang–Rhys factors, moved by 10% or more. Searching 26 crossings in all coordinates changed their barriers by about 20% of their mean, and lowered 5 by over 0.1 eV. In a small cell, VASP's HSE06 repeated 172 sums of the two relaxation energies to 0.3% of their mean in the wider gaps, and to 0.5% in the narrower. In one more it ended in another electronic state, and was 55% higher. A barrier that rests on an extended curve is rough. Searching 61 defects again, with three times the random moves, found a lower state at 7 of their 183 stable charges (4%).", "definitions": "Q is the mass-weighted distance along the straight line from the higher charge's minimum (x = 0) to the lower's (x = 1). A charge's relaxation energy is its energy at the other's structure above its own minimum. Its phonon energy is from the cell's curvature along Q about that minimum, and its Huang–Rhys factor counts the phonons in its relaxation. A barrier on the curves is the least classical energy at which the two states meet, with the carrier at its band's edge. Tunnelling or a crossing off the line can make a real activation energy far lower, and a repulsive centre's field adds to it. Marcus's is (released − λ)²/4λ, for the mean relaxation energy λ, where the two are within twofold. A capture is inverted if it releases more than the final charge's relaxation energy. Light's energies are vertical ones, between the level and that band's edge. They're given where they lie in the gap and both charges keep the carrier on the defect, and don't show that it glows. A width is at half height, for a Gaussian. It takes one vibration along the line for all those in the cell, and so is narrower than they would give wherever soft and stiff ones both take part. A cross-section is for direct capture by many phonons alone, into one final structure, and is the coefficient over √(3kT/m), with the density-of-states mass. It leaves out capture through excited or hydrogen-like states, other vibrations, Auger capture and light, so a real one can be far larger. The carrier is taken to be in its band, though many oxides trap holes by themselves. A host's atom between the sites, with an empty site beside it, has sometimes just swung aside by about 1 Å, with its bonds whole. A small v is a vacancy.", "notes_with_values_in_HSE06_unless_they_name_another_method": ["This host has a very soft polar vibration, so its values depend more than most on the cell and the lattice.", "In this host HSE06 traps a hole with no defect, about 0.23 eV from its band's edge, and an electron about 0.21 eV from its own. So a defect binds one only by as much as its level is deeper than that.", "Some of these results are doubtful; see the notes after them."], "band_gap_eV": {"HSE06": 3.42, "DD-r²SCAN": 3.47, "HISS": 4.16, "r²SCAN": 2.22}, "level_above_valence_band_eV": {"HSE06": 3.09, "DD-r²SCAN": 3.0, "HISS": 3.34, "r²SCAN": 2.29}, "distance_between_the_minima_u½Å": {"HSE06": 1.47, "DD-r²SCAN": 1.33, "HISS": 1.29, "r²SCAN": 0.62}, "longest_move_of_an_atom_Å": {"HSE06": 0.11, "DD-r²SCAN": 0.09, "HISS": 0.12, "r²SCAN": 0.03}, "part_of_each_relaxation_energy_from_ions_beyond_the_cell_eV": 0.26, "states": [{"charge": -2, "net_spin_μB": 0, "structure_in_HSE06": "One O lies between the sites, with 1 O at 1.44 Å and 2 Ti at 1.95 to 2.14 Å. A 6-fold site of Ti is empty, 2.83 Å from the O. A 3-fold site of O is empty, 1.01 Å from the O. The two empty sites are 1.95 Å apart.", "relaxation_energy_eV": {"HSE06": 0.94, "DD-r²SCAN": 0.86, "HISS": 1.12, "r²SCAN": 0.29}, "phonon_energy_meV": {"HSE06": 54, "DD-r²SCAN": 55, "HISS": 69, "r²SCAN": 26}, "Huang_Rhys_factor": {"HSE06": 15.0, "DD-r²SCAN": 14.0, "HISS": 15.0, "r²SCAN": 3.9}}, {"charge": -3, "net_spin_μB": 1, "structure_in_HSE06": "One O lies between the sites, with 1 O at 1.44 Å and 2 Ti at 1.95 to 2.14 Å. A 6-fold site of Ti is empty, 2.83 Å from the O. A 3-fold site of O is empty, 1.01 Å from the O. The two empty sites are 1.95 Å apart.", "relaxation_is_a_rough_one_from_an_extended_curve_in": "HSE06 and HISS", "relaxation_energy_eV": {"HSE06": 0.81, "DD-r²SCAN": 0.45, "HISS": 1.09, "r²SCAN": 0.29}, "phonon_energy_meV": {"HSE06": 48, "DD-r²SCAN": 47, "HISS": 64, "r²SCAN": 26}, "Huang_Rhys_factor": {"HSE06": 14.0, "DD-r²SCAN": 6.7, "HISS": 16.0, "r²SCAN": 3.9}}], "electron_capture": {"reaction": "v_Ti(-2) + e⁻ → v_Ti(-3)", "centre": "repulsive", "energy_released_eV": {"HSE06": 0.33, "DD-r²SCAN": 0.47, "HISS": 0.81, "r²SCAN": -0.08}, "barrier_rests_on_an_extended_curve_in": "HSE06 and HISS", "barrier_on_the_curves_eV": {"HSE06": 0.08, "DD-r²SCAN": 0.0, "HISS": 0.02}, "Marcus's_barrier_eV": {"HSE06": 0.08, "DD-r²SCAN": 0.01, "HISS": 0.02, "r²SCAN": 0.11}, "absorbed_light_that_frees_the_carrier_eV": {"HSE06": 1.27, "DD-r²SCAN": 1.34, "HISS": 1.94, "r²SCAN": 0.21}, "direct_multiphonon_cross_section_at_300_K_cm²": {"HSE06": 1.9e-15, "DD-r²SCAN": 4.2e-14, "HISS": 9.1e-15, "r²SCAN": 1.2e-16}, "its_range_among_the_hybrids_in_decades": 1.3, "in_HSE06": {"coupling_eV_per_u½Å": 0.09, "coupling_taken_at": "v_Ti(-3)", "Sommerfeld_factor_at_300_K": 0.77, "coefficient_at_300_K_cm³_per_s": 2.3e-08, "cross_section_cm²": {"150 K": 1.7e-15, "450 K": 2.3e-15}, "its_activation_energy_near_300_K_eV": 0.01}}, "hole_capture": {"reaction": "v_Ti(-3) + h⁺ → v_Ti(-2)", "centre": "attractive", "energy_released_eV": {"HSE06": 3.09, "DD-r²SCAN": 3.0, "HISS": 3.34, "r²SCAN": 2.29}, "barrier_on_the_curves_eV": {"r²SCAN": "over 2.5"}, "Marcus's_barrier_eV": {"HSE06": 1.4, "DD-r²SCAN": 2.11, "HISS": 1.13, "r²SCAN": "over 2.5"}, "emitted_light_eV": {"HSE06": 2.15, "DD-r²SCAN": 2.14, "HISS": 2.22, "r²SCAN": 2.0}, "its_width_at_0_K_eV": {"HSE06": 0.57, "DD-r²SCAN": 0.57, "HISS": 0.66, "r²SCAN": 0.37}, "absorbed_light_that_frees_the_carrier_eV": {"DD-r²SCAN": 3.45}, "doubts_on_the_cross_section": "In HSE06 the capture releases over three times its relaxation energy, where one vibration gives far too little, and other routes usually take over. The coupling along the line is very weak, as it is where symmetry forbids it, so other vibrations, or a band just past the edge, may carry the capture. An attractive centre often captures much faster through its hydrogen-like states.", "direct_multiphonon_cross_section_at_300_K_cm²": {"HSE06": "under 1e-24", "DD-r²SCAN": "under 1e-24", "HISS": "under 1e-24", "r²SCAN": "under 1e-24"}, "in_HSE06": {"coupling_eV_per_u½Å": 0.0004, "coupling_taken_at": "v_Ti(-3)", "Sommerfeld_factor_at_300_K": 1.9}}, "agreement_between_methods": {"the_level_lies": {"in the gap's upper half": "HSE06, DD-r²SCAN and HISS", "outside the gap": "r²SCAN"}, "the_lower_barrier_on_the_curves_is": {"the electron's": "HSE06, DD-r²SCAN, HISS and r²SCAN"}, "the_electron's_capture_is": {"not inverted": "HSE06, HISS and r²SCAN", "inverted": "DD-r²SCAN"}, "the_hole's_capture_is": {"inverted": "HSE06, DD-r²SCAN, HISS and r²SCAN"}, "range_of_λ_among_the_hybrids_as_percent_of_its_mean": 51}, "atoms_in_HSE06": {"orbital_that_takes_the_carrier": "By Löwdin's projections at x = 0.5 and one k-point, which can make like atoms differ, it has 60% on Ti5 (mostly d), 8% on Ti6 (mostly d) and 7% on Ti3 (mostly d), and 19% on the half of the atoms that is furthest from the defect.", "bonds_and_near_distances_that_change_most_Å_from_-2_to_-3": ["Ti5–O10 1.901 → 2.039", "O10–Ti6 2.005 → 1.873", "Ti6–O12 1.887 → 2.011", "Ti5–O9 1.935 → 2.031", "Ti5–O11 1.943 → 2.035", "Ti4–O9 2.036 → 1.949"], "columns": "atom | place at x = 0, in Å from the defect's middle | move to x = 1, in Å | moments at x = 0 and 1, in μB | Bader charges likewise", "nearest_atoms": ["O1 | 0.82 0.28 -0.91 | -0.01 0.00 0.00 | 0.00 0.00 | -0.63 -0.64", "O2 | 1.99 0.63 -1.68 | 0.00 0.00 0.00 | 0.00 0.00 | -0.72 -0.72", "Ti1 | 1.48 1.96 -0.17 | 0.01 -0.01 0.02 | 0.00 0.00 | 2.39 2.38", "Ti2 | -0.86 -0.66 -1.84 | 0.00 -0.01 0.00 | 0.00 0.00 | 2.42 2.42", "O3 | -2.32 0.89 1.20 | 0.00 0.00 0.00 | 0.00 0.00 | -1.06 -1.06", "O4 | -1.74 -1.48 -0.46 | 0.00 0.00 0.00 | 0.00 0.00 | -1.09 -1.09", "O5 | 0.62 -2.07 1.18 | 0.01 0.01 0.01 | 0.00 0.00 | -1.05 -1.05", "O6 | -1.84 -1.56 2.83 | 0.00 0.00 0.00 | 0.00 0.00 | -1.07 -1.08", "O7 | 0.11 0.37 2.85 | 0.00 -0.01 0.00 | 0.00 0.00 | -1.08 -1.08", "O8 | 0.54 -2.07 -1.81 | -0.01 -0.01 -0.01 | 0.00 0.00 | -1.23 -1.23", "O9 | 2.85 -1.51 -0.26 | -0.04 -0.04 -0.08 | 0.00 0.01 | -1.23 -1.23", "Ti3 | 3.78 -0.76 -1.74 | 0.00 0.01 0.03 | 0.00 0.05 | 2.42 2.39", "Ti4 | 1.36 -2.90 -0.23 | 0.03 0.02 0.00 | 0.00 0.02 | 2.42 2.42", "Ti5 | 3.67 -0.57 1.22 | 0.04 0.00 -0.02 | 0.00 0.74 | 2.45 2.15", "O10 | 2.84 -1.46 2.67 | -0.03 -0.04 0.09 | 0.00 0.01 | -1.24 -1.25", "O11 | 4.63 0.31 2.66 | 0.04 0.03 0.08 | 0.00 0.01 | -1.24 -1.24", "O12 | 4.66 0.29 5.63 | 0.01 0.01 0.03 | 0.00 0.00 | -1.23 -1.24", "Ti6 | 3.76 -0.53 4.19 | -0.03 -0.03 -0.09 | 0.00 0.05 | 2.45 2.42"]}, "curves_in_HSE06": {"columns": "x | Q in u½Å | the cell's energy in eV above its own minimum, of v_Ti(-2) | of v_Ti(-3). Brackets mark a point that the curve leaves out, as one charge's electrons are changing their state there or before it, and a dash one that wasn't obtained.", "points": ["-1.69 | -2.49 | 2.627 | (2.784)", "-1.28 | -1.88 | 1.422 | (1.628)", "-0.87 | -1.28 | 0.620 | (0.872)", "-0.44 | -0.65 | 0.152 | (0.446)", "0.00 | 0.00 | 0.000 | (0.303)", "0.25 | 0.37 | 0.045 | (0.259)", "0.50 | 0.73 | 0.178 | 0.137", "0.75 | 1.10 | 0.392 | 0.037", "1.00 | 1.47 | 0.684 | 0.000", "1.50 | 2.20 | 1.486 | 0.155", "1.97 | 2.90 | 2.520 | 0.608", "2.47 | 3.62 | 3.868 | 1.406", "2.98 | 4.37 | 5.573 | 2.607"]}, "host_crystal": {"primitive_cell_Å": ["0.0000 0.0000 2.9532", "4.5962 0.0000 0.0000", "0.0000 4.5962 0.0000"], "supercell_matrix": [[3, 0, 2], [-3, 2, 0], [-3, 0, 2]], "nearest_image_Å": 12.8, "means_over_directions_in_r²SCAN": {"optical_permittivity": 7.0, "static_permittivity": 562.0, "mean_longitudinal_optical_phonon_meV": 95}, "masses_of_one_band_and_valley_in_HSE06": {"electron": {"density_of_states": 0.89, "harmonic_mean": 0.84}, "hole": {"density_of_states": 2.6, "harmonic_mean": 2.6}}}, "notes_on_the_results": {"notes_with_values_in_HSE06_unless_they_name_another_method": ["v_Ti(-2) is never the lowest charge (a negative U), by at least 0.50 eV: 0 and -4 are equal at 1.09 eV from the valence band's edge.", "This v_Ti(-3) lies 1.73 eV above the lowest that was found at that charge, and so is metastable. The level between the two charges' lowest states is at 1.36 eV from the valence band's edge.", "v_Ti(-3) is never the lowest charge (a negative U), by at least 0.78 eV: 0 and -4 are equal at 1.09 eV from the valence band's edge.", "In HSE06 the charge correction of v_Ti(-3) is large or fits poorly, so the level is less sure.", "In DD-r²SCAN the carrier moves to other atoms on the way to the conduction band, and the curves follow it. Its first orbital might give a lower barrier.", "In r²SCAN the level lies outside the gap, so one of the two charges would give up its carrier to a band."]}, "run_times": ["HSE06 relaxation and search for lower electronic states in our DFT code, 4 runs (143 atoms): 23 to 68 s each on one H100.", "HSE06 in our DFT code: both charges' relaxations, the points of both curves, and the searches for lower electronic states (143 atoms): 174 s on one H100.", "HSE06 relaxation of the perfect supercell, and band edges in the primitive cell, in our DFT code (144 atoms): 18 s on one H200.", "HSE06 electron–phonon couplings with the band edges in our DFT code (143 atoms): 105 s on one H100.", "DD-r²SCAN in our DFT code: both charges' relaxations, the points of both curves, and the searches for lower electronic states (143 atoms): 203 s on one H100.", "DD-r²SCAN relaxation of the perfect supercell, and band edges in the primitive cell, in our DFT code (144 atoms): 30 s on one H200.", "HISS in our DFT code: both charges' relaxations, the points of both curves, and the searches for lower electronic states (143 atoms): 243 s on one H100.", "HISS relaxation of the perfect supercell, and band edges in the primitive cell, in our DFT code (144 atoms): 29 s on one H100.", "r²SCAN in our DFT code: both charges' relaxations, the points of both curves, and the searches for lower electronic states (143 atoms): 643 s on 32 vCPUs (AMD EPYC 9755).", "r²SCAN relaxation of the perfect supercell, and band edges in the primitive cell, in our DFT code (144 atoms): 14 s on 32 vCPUs (AMD EPYC)."]}